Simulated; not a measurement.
{"formula": "MgGa2I8", "space_group": "C2/m", "property": "Bader charges", "method": {"name": "r²SCAN+rVV10, with Bader's analysis of the density", "program": "our DFT code", "known_error": "In our tests on over 100 crystals, our DFT code's and VASP's mean charges of an element differed by 0.01 e in the median, and by about 0.3 e at most, in perchlorates, where our DFT code's match a calculation with all the electrons."}, "notes": ["Sites are numbered by element in the order of the structure's list, and are given only where an element's atoms differ by 0.05 e or more.", "A Bader charge is not an oxidation state: in a salt it's usually smaller, and in an alloy it also counts how the atoms share the space.", "Our own script averages the atoms' charges, and gives any maximum of the density on a bond between two like atoms of a non-metal or metalloid to those atoms.", "The values leave out spin–orbit coupling.", "The remaining notes are on the crystal's structure and ground state.", "The gap of a halide in r²SCAN+rVV10 is typically 25 to 35% too narrow, by our tests.", "With spin–orbit coupling a gap in r²SCAN+rVV10 is usually too narrow, so it needn't be nearer the real one than the gap without."], "caution": "The crystal's structure or ground state is in some doubt; see the notes after the results.", "values": {"mean_charges_e": {"Mg": 1.67, "Ga": 1.05, "I": -0.47}, "charges_of_unlike_sites_e": {"I1": -0.49, "I2": -0.39, "I3": -0.51}, "mean_basin_volumes_Å3": {"Mg": 6.6, "Ga": 15.3, "I": 48.9}}, "structure": {"cell": {"a": 14.522, "b": 8.681, "c": 6.84, "beta": 91.89}, "sites": [["Mg", "2a", 0, 0, 0], ["Ga", "4i", 0.1743, 0, 0.6172], ["I", "4i", 0.1755, 0, 0.2423], ["I", "4i", 0.3397, 0, 0.7384], ["I", "8j", 0.0831, 0.2309, 0.7559]], "relaxed_in": "r²SCAN+rVV10", "starting_structure": "a calculated one from the Open Quantum Materials Database"}, "ground_state": {"method": "r²SCAN+rVV10", "program": "our DFT code", "energy_above_hull_meV_per_atom": 6, "magnetic_order": "none"}, "notes_on_the_results": {"notes": ["The remaining notes are on the crystal's structure and ground state.", "The crystal's relaxation moved far from the starting structure."]}, "run_times": {"this_property": ["Our DFT code, r²SCAN+rVV10 single point with Bader charges (11 atoms, 90 k-points): 13 s on 16 vCPUs (AMD EPYC)."]}}